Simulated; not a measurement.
{"formula": "Li2PdI6", "space_group": "P-31m", "property": "spin–orbit splittings at the band edges", "method": {"name": "r²SCAN with spin–orbit coupling", "program": "dft", "known_error": "In our tests on 11 semiconductors with no atom heavier than tellurium, r²SCAN's split-off energies were typically 5% under the measured ones (in Carrier and Wei, arXiv:cond-mat/0403409), while its gaps are usually too narrow, and its spin splittings have had only one test against measurement (Sakano et al., arXiv:1205.3005)."}, "notes": ["The bands, and so the gap, were made self-consistent with spin–orbit coupling, with no atom moved.", "The crystal has an inversion, which with time reversal keeps every level twofold, so no band's spins are split.", "The remaining notes are on the crystal's structure and ground state.", "With spin–orbit coupling a gap in r²SCAN+rVV10 is usually too narrow, so it needn't be nearer the real one than the gap without."], "caution": "The crystal's structure or ground state is in some doubt; see the notes after the results.", "structure": {"cell": {"a": 7.014, "c": 6.828}, "sites": [["Li", "2c", "1/3", "2/3", 0], ["Pd", "1a", 0, 0, 0], ["I", "6k", 0.3119, 0, 0.2336]], "relaxed_in": "r²SCAN+rVV10", "starting_structure": "a calculated one from the Alexandria database"}, "values": {"r²SCAN_gap_without_the_coupling_eV": 0.76, "r²SCAN_gap_with_the_coupling_eV": 0.44, "valence_top_at": "Γ", "conduction_bottom_at": "Γ", "valence_spin_splitting_meV": 0, "valence_spin_splitting_coefficient_α_eV_Å": 0, "conduction_spin_splitting_meV": 0, "conduction_spin_splitting_coefficient_α_eV_Å": 0}, "ground_state": {"method": "r²SCAN+rVV10", "program": "dft", "energy_above_hull_meV_per_atom": 19, "magnetic_order": "none"}, "notes_on_the_results": {"notes": ["Without the coupling, the valence edge at Γ has three levels within 67 meV. With it, the second pair of levels there lies 44 meV lower than the first, and the third 793 meV lower. The closest fit to one threefold level has a split-off energy of 769 meV. That doesn't count as a value, since without the coupling another level lies 530 meV lower, and the coupling here may be strong enough to mingle the two.", "Without the coupling, the conduction edge isn't a threefold level that lies clear of the other bands, so it gets no split-off energy.", "The remaining notes are on the crystal's structure and ground state.", "In our tests on compounds of Rh, Ir, Pd, Pt or Au with oxygen or a halogen, so narrow a gap in r²SCAN+rVV10 was typically 45 to 65% narrower than HSE06's, which may itself be too wide."]}, "run_times": {"this_property": ["r²SCAN single point, 2 runs (9 atoms): 9 s (4×4×4 k-mesh) and 17 s (150 k-points) on 4 vCPUs (Intel Xeon).", "r²SCAN single point with band energies, 2 runs (9 atoms, 96 k-points): 17 s (bands at 40 k-points) and 29 s (bands at 66 k-points) on 4 vCPUs (Intel Xeon).", "r²SCAN+SOC single point with band energies (9 atoms, 4×4×4 k-mesh, with a search for the band edges over many further k-points): 8 s on 16 vCPUs (Intel Xeon).", "Together these used 6.9 vCPU-minutes."]}}